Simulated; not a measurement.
{"formula": "K3TcO4", "space_group": "Pmn2_1", "property": "orbital make-up of the electronic states", "method": {"name": "r²SCAN, with Löwdin's projections of the states", "program": "our DFT code", "known_error": "In our tests on 61 crystals, our DFT code and VASP agreed within 0.05 eV on a centre and 1 point on a share nine times in ten, but another choice of orbitals often changes a share by 10 to 60% of itself, and typically moves a centre by 0.1 eV, or by 0.3 for an early metal's d and 0.7 for a metal's p."}, "notes": ["Our DFT code projects the states on free atoms' orbitals, made orthogonal by Löwdin's method, and our own script averages over energy, so counts and shares are approximate.", "A shell's centre is the mean energy of the middle 80% of its filled states, over all its element's atoms, and its marks are the means around their 10% and 90% points. Its count includes its share of the bonds, so a formally empty shell has one too.", "What a shell has below the lowest energy that is counted, as in the 2s bands of N, O and F, is left out, so its count can be short.", "Energies are from the valence-band top, and states are counted down to −12 eV, or −17 for K 3p. A shell may have gaps between its marks, so its centre is a mean and needn't be a level. Weight in a distant band can pull a mark far out, and the centre too.", "The shares of the highest filled and the lowest empty state are means over any states that are degenerate with them. Those within 0.3 eV can differ, since a flatter band nearby can outweigh that state.", "The rest of the states lies in shells that aren't named, such as most elements' outer s, or in no orbital, as between the atoms. Most metals' empty p shells aren't projected on, so their neighbours' counts and shares take in part of that weight.", "The remaining notes are on the crystal's structure and ground state.", "The gap in r²SCAN is typically 20 to 30% too narrow, by our tests."], "structure": {"cell": {"a": 8.824, "b": 6.158, "c": 5.668}, "sites": [["K", "2a", 0, 0.1989, 0], ["K", "4b", 0.2446, 0.309, 0.4721], ["Tc", "2a", 0, 0.7879, 0.4357], ["O", "2a", 0, 0.0781, 0.4754], ["O", "2a", 0, 0.59, 0.2], ["O", "4b", 0.1955, 0.7428, 0.5205]], "relaxed_in": "r²SCAN", "starting_structure": "a calculated one from the Alexandria database"}, "values": {"filled_shells": {"K 3p": {"electrons_per_atom": 5.9, "centre_eV": -14.09, "lower_mark_eV": -14.5, "upper_mark_eV": -13.8}, "Tc 4d": {"electrons_per_atom": 4.6, "centre_eV": -4.89, "lower_mark_eV": -6.4, "upper_mark_eV": -0.2}, "O 2p": {"electrons_per_atom": 4.9, "centre_eV": -3.94, "lower_mark_eV": -6.0, "upper_mark_eV": -2.4}}, "shares_within_0.3_eV_of_the_valence_band_top_percent": {"Tc 4d": 47, "O 2p": 33, "the rest": 20}, "shares_within_0.3_eV_of_the_conduction_band_bottom_percent": {"Tc 4d": 55, "O 2p": 38, "the rest": 7}, "shares_of_the_highest_filled_state_percent": {"Tc 4d": 47, "O 2p": 36, "the rest": 18}, "shares_of_the_lowest_empty_state_percent": {"Tc 4d": 55, "O 2p": 36, "the rest": 9}}, "ground_state": {"method": "r²SCAN", "program": "our DFT code", "energy_above_hull_meV_per_atom": 13, "magnetic_order": "none"}, "notes_on_the_results": {"notes": ["The highest energy at which K 3p holds most of the states is −13.72 eV, and the next band begins 7.15 eV above that.", "The remaining notes are on the crystal's structure and ground state.", "Another structure of this formula, one built by analogy with a form of K₃MnO₄, in space group I-42m, lies 6 meV per atom below the crystal."]}, "run_times": {"this_property": ["Our DFT code, r²SCAN single point with density of states (16 atoms, 60 k-points, 630-point k-mesh for the density of states): 89 s on 16 vCPUs (Intel Xeon)."]}}